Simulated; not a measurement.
{"formula": "Sc3Mg5", "space_group": "Cmmm", "property": "magnetic moments under pressure", "method": {"name": "r²SCAN, from cells of slightly less and more volume with the shape and atoms relaxed, at 0 K", "program": "dft", "known_error": "In our tests of r²SCAN on three strongly magnetic metals, the net moment's fall with pressure was within 12% of the measured one in two of them, but three times too small in YFe₂, and in 29 crystals whose d ln m/d ln V was 1 or more, another meta-GGA found no magnetic order in half, and typically differed by a factor of two in the rest."}, "caution": "The crystal's structure or ground state is in some doubt; see the notes after the results.", "structure": {"cell": {"a": 7.307, "b": 10.072, "c": 5.005}, "sites": [["Sc", "2a", 0, 0, 0], ["Sc", "4j", 0, 0.2543, 0.5], ["Mg", "2b", 0.5, 0, 0], ["Mg", "4e", 0.25, 0.25, 0], ["Mg", "4h", 0.2481, 0, 0.5]], "relaxed_in": "r²SCAN", "starting_structure": "a calculated one from the Alexandria database"}, "values": {"log_moment_slope_with_log_volume": null, "hydrostatic_bulk_modulus_GPa": 48.7}, "ground_state": {"method": "r²SCAN", "program": "dft", "energy_above_hull_meV_per_atom": 2, "magnetic_order": "ferromagnetic", "kind_of_order_is_decided_in_this_method": false}, "notes_on_the_results": {"notes": ["With 2% less and more volume (steps of 0.02 in ln V), and the shape and atoms relaxed, in the same magnetic order, the pressure changes by +1.01 and −0.94 GPa, which is a bulk modulus of 48.7 GPa. Each 1% of volume changes a by 0.33%, b by 0.33% and c by 0.33%.", "The moments are too weak for a slope, at 0.031 μB per atom. From the squeezed cell to the stretched one, the integral of the spin density's size is 0.029, 0.031 and 0.033 μB per atom.", "The remaining notes are on the crystal's structure and ground state.", "The magnetic order is undecided, since the lowest states are too close to rank with confidence. DFT often gives a metal weak moments that the real one lacks, so this one's may not be real."]}, "run_times": {"this_property": ["r²SCAN relaxation in a fixed cell, 8 runs (8 atoms, 490 k-points, spin-polarised): from 16 s (2 steps) to 67 s (3 steps) on 16 vCPUs, summing to 4.0 min."]}}